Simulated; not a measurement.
{"formula": "Sr2AuAl6Si4", "space_group": "R-3m", "property": "relaxed structure and formation energy", "method": {"name": "r²SCAN", "program": "our DFT code", "known_error": "On alloys and other crystals with few anions or none in our tests, it missed measured formation enthalpies by 0.05 eV per atom and volumes by 1.5% on average. Its competing phases and elements may have used one too. Put on one zero, their energies agreed within 0.13 meV per atom in nine of ten, but about one magnetic run in fifty ended in another state."}, "notes": ["A learned potential took the relaxation's first steps, and DFT finished it. No distortion of lower symmetry was looked for, except any that an order of spins or orbitals brings, so the crystal may be unstable against one.", "The values with spin–orbit coupling rest on a further run, with no atom moved. All the others leave it out. In our tests on six compounds, our DFT code and VASP differed by 0.01 eV per atom on average in the coupling's effect on the formation energy.", "The hull is built from a list of measured and predicted phases of these elements, in the same method. Most of those were relaxed by a learned potential and then loosely by DFT, which in a few left the potential's cell as it was.", "In our tests the cohesive energies of 22 transition metals missed by 0.4 eV per atom on average, and a compound carries its elements' errors in proportion.", "The states at the Fermi level are averaged over about 0.1 eV.", "A label such as Al1 counts that element's sites, in the structure's order.", "The formation energy is relative to fcc Sr (ferromagnetic in r²SCAN, unlike the real metal; the moments lower that metal by about 8 meV per Sr atom), fcc Au, fcc Al and diamond Si.", "Our list of phases has no other structure of this formula, so none was compared."], "values": {"formation_energy_eV_per_atom": -0.389, "energy_above_hull_meV_per_atom": 0, "cohesive_energy_eV_per_atom": 4.02, "band_gap_eV": 0.0, "states_at_fermi_level_per_eV_per_atom": 0.13, "unenhanced_sommerfeld_coefficient_mJ_per_K2_per_mol_of_atoms": 0.32, "density_g_per_cm3": 3.83, "volume_Å3_per_atom": 21.58, "magnetic_order": "none", "formation_energy_with_spin_orbit_eV_per_atom": -0.401, "band_gap_with_spin_orbit_eV": 0.0, "states_at_fermi_level_with_spin_orbit_per_eV_per_atom": 0.13, "dimensions_of_bonding": 3, "is_polar": false, "nearest_neighbours_Å": {"Al–Si": 2.52, "Au–Al": 2.58, "Sr–Si": 3.18}, "neighbours": {"Sr": "6 Si at 3.18 Å [octahedron, angles 82 to 98°]", "Au": "8 Al (6 at 2.58 and 2 at 2.63 Å) [cube]", "Al1": "3 Si at 2.55 Å, 1 Au at 2.63 Å and 3 Al at 2.97 Å", "Al2": "4 Si (3 at 2.52 and 1 at 2.59 Å) and 3 Al at 3.05 Å", "Al3": "1 Si at 2.54 Å, 3 Au at 2.58 Å and 6 Al (3 at 2.97 and 3 at 3.02 Å)", "Si1 and Si2": "4 Al at 2.52 to 2.59 Å and 3 Sr at 3.18 Å"}, "shortest_distances_of_other_pairs_Å": {"Sr–Al": 3.7}, "lowest_mixture_of_other_formulas": [{"formula": "SrAl2Si2", "space_group": "P-3m1", "share_of_atoms": 0.769, "formation_energy_eV_per_atom": -0.357, "structure_is_from": "the Materials Project"}, {"formula": "AuAl2", "space_group": "Fm-3m", "share_of_atoms": 0.231, "formation_energy_eV_per_atom": -0.483, "structure_is_from": "the Materials Project"}], "energy_above_that_mixture_meV_per_atom": -3}, "structure": {"cell": {"a": 4.187, "c": 55.436}, "sites": [["Sr", "6c", 0, 0, 0.4327], ["Au", "3a", 0, 0, 0], ["Al", "6c", 0, 0, 0.0475], ["Al", "6c", 0, 0, 0.1835], ["Al", "6c", 0, 0, 0.317], ["Si", "6c", 0, 0, 0.1368], ["Si", "6c", 0, 0, 0.2713]], "relaxed_in": "r²SCAN", "before_relaxation": {"source": "a guess, made by putting other elements into another crystal's structure, and relaxing or resizing it with learned potentials", "space_group": "R-3m", "cell": {"a": 4.209, "c": 54.973}, "sites": [["Sr", "6c", 0, 0, 0.4326], ["Au", "3a", 0, 0, 0], ["Al", "6c", 0, 0, 0.0476], ["Al", "6c", 0, 0, 0.1835], ["Al", "6c", 0, 0, 0.3179], ["Si", "6c", 0, 0, 0.1368], ["Si", "6c", 0, 0, 0.2714]]}}, "notes_on_the_results": {"notes": ["The relaxed crystal is itself among the listed phases, one built by analogy with a form of Gd₂AuAl₆Si₄.", "No moments survive from a start with parallel spins."]}, "run_times": {"relaxation_and_ground_state": ["The learned potential PET-MAD, first guess at the structure, which DFT may not use (13 atoms): 13 s on 4 vCPUs (AMD EPYC).", "Our DFT code, r²SCAN single point, 4 runs (13 atoms): from 10 s (49 k-points, spin-polarised) to 15 s (169 k-points, spin-polarised, light settings) on 4 vCPUs (AMD EPYC), summing to 50 s.", "Our DFT code, r²SCAN relaxation (13 atoms, 169 k-points, 5 steps): 9 s on 16 vCPUs (AMD EPYC).", "Our DFT code, r²SCAN single point with band energies (13 atoms, 196 k-points, bands at 111 k-points): 10 s on 16 vCPUs (AMD EPYC).", "Our DFT code, r²SCAN single point with density of states (13 atoms, 100 k-points, 800-point k-mesh for the density of states): 17 s on 16 vCPUs (AMD EPYC).", "Our DFT code, r²SCAN+SOC single point with density of states (13 atoms, 100 k-points, 800-point k-mesh for the density of states): 20 s on 16 vCPUs (AMD EPYC).", "Together these used 19 vCPU-minutes."]}}